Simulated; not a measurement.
{"formula": "Bi3In5S12", "space_group": "C2/m", "property": "point defect", "of": {"defect": "Pb on Bi's site", "site": ["Bi", "4i", 0.447, 0, 0.2903]}, "method": {"name": "DD-RSH-CAM supercell at one k-point, with the atoms held where r²SCAN left them after a search in PBEsol, and corrected for its size", "program": "VASP 6.6.1, with our DFT code for the band gap and the permittivities, and pydefect 0.10.1 for the correction", "known_error": "Four deep acceptors' levels were 0.4 to 1.2 eV deeper than measured."}, "notes": ["Spin–orbit coupling is left out, and could move a level in the 6p shell of Pb by half an eV or more, though hardly one in its 6s shell.", "Only the nearest neighbours are listed, so longer bonds may be left out.", "The remaining notes are on the crystal's structure and ground state.", "With spin–orbit coupling a gap in r²SCAN is usually too narrow, so it needn't be nearer the real one than the gap without."], "caution": "The crystal's structure or ground state is in some doubt; see the notes after the results.", "values": {"host_band_gap_eV": 2.24, "stable_charges": [1, -1], "transition_levels": [{"charges": "+1/-1", "above_valence_band_eV": 0.31, "below_conduction_band_eV": 1.93}]}, "structure": {"cell": {"a": 33.42, "b": 3.893, "c": 14.465, "beta": 90.37}, "sites": [["Bi", "4i", 0.1344, 0, 0.4855], ["Bi", "4i", 0.3228, 0, 0.7698], ["Bi", "4i", 0.447, 0, 0.2903], ["In", "2a", 0, 0, 0], ["In", "2c", 0, 0, 0.5], ["In", "4i", 0.0699, 0, 0.22], ["In", "4i", 0.2179, 0, 0.9161], ["In", "4i", 0.3264, 0, 0.2799], ["In", "4i", 0.4022, 0, 0.0058], ["S", "4i", 0.0057, 0, 0.3186], ["S", "4i", 0.0621, 0, 0.9013], ["S", "4i", 0.1144, 0, 0.6816], ["S", "4i", 0.1251, 0, 0.1028], ["S", "4i", 0.1931, 0, 0.3483], ["S", "4i", 0.2217, 0, 0.7372], ["S", "4i", 0.2277, 0, 0.0902], ["S", "4i", 0.3185, 0, 0.459], ["S", "4i", 0.3376, 0, 0.1016], ["S", "4i", 0.397, 0, 0.6897], ["S", "4i", 0.4473, 0, 0.473], ["S", "4i", 0.4661, 0, 0.8947]], "relaxed_in": "r²SCAN", "starting_structure": "a calculated one from the Materials Project"}, "ground_state": {"method": "r²SCAN", "program": "our DFT code", "energy_above_hull_meV_per_atom": 10, "magnetic_order": "none"}, "notes_on_the_results": {"notes": ["Charges from +1 to −1 were calculated, in a supercell of 120 atoms whose images lie 11.7 Å apart. There, at one mean-value k-point, away from Γ, VASP relaxed twelve defect structures with PBEsol, and then, with r²SCAN, the best at each charge that the defect held. A relaxation stops, often at its first step in the second functional, once it is predicted to gain under 4 meV more in the first or 8 meV in the second, and that gain is counted. One that runs out of steps may have up to 50 meV left. The size correction (after Kumagai and Oba) uses a static permittivity of 28 to 63 by axis. Of three sites it is on the one that is lowest at a charge of −1, by 0.22 and 0.30 eV in PBEsol. Its other charges were started only there, and on another site its levels may differ. Of the six sites that Bi has, only three were calculated.", "VASP then ran DD-RSH-CAM on three of the defect's structures and on the perfect cell, with the atoms held. Those are the states that were stable in r²SCAN or might become so, and the hybrid hasn't tested any other charge. The valence-band top is the perfect cell's highest level, moved by r²SCAN's step from its k-point to the true top, and the gap of 2.2 eV is DD-RSH-CAM's by our DFT code. These values leave out spin–orbit coupling, which narrows the ground state's gap by 0.12 eV. DD-RSH-CAM's share of exact exchange falls from 100% at short range to 11% at long range, which is the inverse of the crystal's electronic permittivity, and is half way between at 0.4 Å.", "As the Fermi level rises through the gap, the defect's charge goes from +1 to −1. (+1/−1) lies 0.31 eV above the valence-band top and 1.93 eV below the conduction-band bottom. It takes more than one electron at once (negative U), and there the charge 0 lies 0.25 eV higher.", "Counting from the valence-band top, the study from r²SCAN's energies, in HSE06's gap of 2.1 eV, has (+1/−1) at 0.14 eV. That puts (+1/−1) 1.95 eV below HSE06's conduction-band bottom.", "At a charge of −1, it has 7 S at 2.83 to 3.29 Å, where Bi had 7 S at 2.64 to 3.40 Å. At a charge of +1, it has 7 S at 2.85 to 3.08 Å, where Bi had 5 S at 2.64 to 2.86 Å, and lies 0.7 Å off the site, and one S atom has moved 0.9 Å off its site, and two S have formed a bond of 2.13 Å.", "The remaining notes are on the crystal's structure and ground state.", "The crystal's relaxation began in space group P1 with 40 atoms in the primitive cell, and ended within 0.03 Å of the higher symmetry of space group C2/m.", "The ground state's band edges weren't searched for again with spin–orbit coupling, so its gap with that may be too wide.", "Spin–orbit coupling narrows the gap in r²SCAN little, if at all. In our tests on such compounds of Pb, Bi or Po, that gap was typically 20 to 30% narrower than HSE06's, which may itself be too wide."]}, "run_times": {"this_property": ["Our DFT code, r²SCAN DFPT permittivity and Born charges with their ground state (40 atoms, 20 k-points, further k-points of its own for the field's response): 2.4 min on 16 vCPUs (AMD EPYC).", "Our DFT code, RPA@r²SCAN dielectric matrix at one q-point with its ground state (40 atoms, 2 k-points, 3,925 empty bands, 100 eV screening cutoff): 9.8 min on 16 vCPUs (Intel Xeon).", "Our DFT code, DD-RSH-CAM single point (40 atoms, 6 k-points): 4.7 min on 32 vCPUs (AMD EPYC).", "Our DFT code, DD-RSH-CAM's screened stand-in single point with band energies (40 atoms, 6 k-points, bands at 4 k-points): 10 min on 32 vCPUs (Intel Xeon).", "Our DFT code, r²SCAN single point, 2 runs (40 atoms): 12 s (10 k-points) and 76 s (48 k-points) on 16 vCPUs (Intel Xeon).", "Our DFT code, HSE06 single point with band energies (40 atoms, 6 k-points, bands at 4 k-points): 5.5 min on 32 vCPUs (Intel Xeon).", "Our DFT code, r²SCAN single point with band energies (40 atoms, 20 k-points, bands at 4 k-points): 17 s on 16 vCPUs (AMD EPYC).", "Our DFT code, r²SCAN DFPT Γ-point phonons, permittivity and Born charges with their ground state (40 atoms, 20 k-points, further k-points of its own for the field's response): 21 min on 16 vCPUs (Intel Xeon).", "Our DFT code, r²SCAN DFPT Γ-point phonons with their ground state (40 atoms, 64 k-points): 74 min on 16 vCPUs (Intel Xeon).", "pydefect, finite-size charge corrections, 17 runs: 2 to 9 s each on 4 vCPUs, summing to 62 s.", "Its runs, timed or not, include those on the perfect crystal, and the semilocal search for the defect's structures."]}}